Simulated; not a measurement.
{"formula": "AgMnO4", "space_group": "P2_1/c", "property": "point defect", "of": {"defect": "Pr on Ag's site"}, "method": {"name": "DD-RSH-CAM supercell at one k-point, with the atoms held where r²SCAN left them after a search in PBEsol, and corrected for its size, with the 4f electrons of Pr held in the core, as many as Pr³⁺ has", "program": "VASP 6.6.1, with our DFT code for the band gap and the permittivities, and pydefect 0.10.1 for the correction", "known_error": "This sort of defect wasn't checked systematically, but donors' levels deeper than 0.1 eV were 0.4 eV from measured ones on average, and anion vacancies' 0.2 eV; any level at which the 4f shell of Pr gains or loses an electron is missing, and so is any charge that needs one."}, "notes": ["Charges from +2 to 0 were calculated, in a supercell of 96 atoms whose images lie 11.1 Å apart. There, at one mean-value k-point, away from Γ, VASP relaxed eleven defect structures with PBEsol, and then, with r²SCAN, the best at each charge that the defect held. A relaxation stops, often at its first step in the second functional, once it is predicted to gain under 4 meV more in the first or 8 meV in the second, and that gain is counted. One that runs out of steps may have up to 50 meV left. The size correction (after Kumagai and Oba) uses a static permittivity of 9.5 to 12.7 by axis.", "VASP then ran DD-RSH-CAM on four of the defect's structures and on the perfect cell, with the atoms held. Those are the states that were stable in r²SCAN or might become so, and the hybrid hasn't tested any other charge. The valence-band top is the perfect cell's highest level, moved by r²SCAN's step from its k-point to the true top, and the gap of 1.9 eV is DD-RSH-CAM's by our DFT code. DD-RSH-CAM's share of exact exchange falls from 100% at short range to 12% at long range, which is the inverse of the crystal's electronic permittivity, and is half way between at 0.4 Å. Where a band edge is made of d levels whose shell isn't full, DD-RSH-CAM's gap can be far too wide: by 1 to 3 eV in the monoxides from MnO to NiO (Liu et al., 2020, J. Phys.: Condens. Matter 32, 015502). In our tests it is 0.7 eV too wide in TiO₂, whose shell is empty, and in LiCoO₂, whose cobalt has no moment, it is 6.5 eV where HSE06 gives 4.2.", "The remaining notes are on the crystal's structure and ground state.", "r²SCAN puts Cu's and Ag's filled d levels too high, so such a compound's gap is typically 0.8 to 1.5 eV too narrow, and can close."], "caution": "Some of these results are doubtful; see the notes after them.", "values": {"stable_charges": null, "transition_levels": null}, "structure": {"cell": {"a": 5.568, "b": 8.269, "c": 8.687, "beta": 126.11}, "sites": [["Ag", "4e", 0.0986, 0.0395, 0.343], ["Mn", "4e", 0.3915, 0.6884, 0.6532], ["O", "4e", 0.1973, 0.646, 0.0892], ["O", "4e", 0.23, 0.5612, 0.4826], ["O", "4e", 0.2818, 0.2264, 0.788], ["O", "4e", 0.4212, 0.6152, 0.8369]], "relaxed_in": "r²SCAN", "starting_structure": "a measured one from the Crystallography Open Database"}, "ground_state": {"method": "r²SCAN", "program": "our DFT code", "energy_above_hull_meV_per_atom": 75, "magnetic_order": "none"}, "notes_on_the_results": {"notes": ["Its levels in DD-RSH-CAM aren't settled, since not every run finished soundly.", "Counting from the valence-band top, the study from r²SCAN's energies, in HSE06's gap of 1.4 eV, has (+2/+1) at 0.79 eV; (+1/0) unsettled at 1.32 eV. That puts (+2/+1) 0.64 eV below HSE06's conduction-band bottom. That study's energy at a charge of +1 isn't plain r²SCAN's, whose self-interaction tends to spread a carrier. The trapped electron's energy is taken from its orbital, as calculated in the same structure without that carrier. Not all of that study's levels are settled.", "These further numbers aren't settled. DD-RSH-CAM has only a state at a charge of +2, and so no level.", "Another form of this crystal is 5 meV per atom lower, so this one may be unstable to a distortion that this supercell can't hold."]}, "run_times": {"this_property": ["Our DFT code, r²SCAN DFPT permittivity and Born charges with their ground state (24 atoms, 120 k-points, further k-points of its own for the field's response): 2.5 min on 16 vCPUs (Intel Xeon).", "Our DFT code, RPA@r²SCAN dielectric matrix at one q-point with its ground state (24 atoms, 2 k-points, 1,348 empty bands, 150 eV screening cutoff): 55 s on 16 vCPUs (Intel Xeon).", "Our DFT code, DD-RSH-CAM single point (24 atoms, 54 k-points): 4.6 min on 16 vCPUs (AMD EPYC).", "Our DFT code, DD-RSH-CAM's screened stand-in single point with band energies (24 atoms, 54 k-points, bands at 2 k-points): 7.9 min on 16 vCPUs (Intel Xeon).", "Our DFT code, r²SCAN single point (24 atoms, 36 k-points): 14 s on 4 vCPUs (Intel Xeon 6975P-C).", "Our DFT code, HSE06 single point with band energies (24 atoms, 54 k-points, bands at 2 k-points): 3.3 min on 16 vCPUs (AMD EPYC).", "Our DFT code, r²SCAN single point with band energies (24 atoms, 60 k-points, bands at 4 k-points): 20 s on 16 vCPUs (Intel Xeon).", "Our DFT code, r²SCAN DFPT Γ-point phonons, permittivity and Born charges with their ground state (24 atoms, 120 k-points, further k-points of its own for the field's response): 10 min on 16 vCPUs (Intel Xeon).", "pydefect, finite-size charge corrections, 14 runs: 2 to 4 s each on 4 vCPUs (AMD EPYC), summing to 40 s.", "Its runs, timed or not, include those on the perfect crystal, and the semilocal search for the defect's structures."]}}